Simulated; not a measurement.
{"formula": "Mg2V2O7", "space_group": "C2/m", "property": "elastic stiffness", "method": {"name": "r²SCAN, from the stresses under strains of about 1% with the atoms relaxed, at 0 K", "program": "dft", "known_error": "In our tests of r²SCAN on semiconductors and insulators without moments, the bulk modulus was typically 6% from the measured one (167 crystals), and the shear modulus 4%, mostly too high (57)."}, "notes": ["The constants are the independent ones, in Voigt's notation, with x along a and y in the plane of a and b.", "The first three moduli are a polycrystal's, as Hill's means of Reuss's and Voigt's bounds, and they give the sound speeds and the Debye temperature. The hydrostatic bulk modulus is a single crystal's, in the limit of zero pressure. The minimum conductivity is Cahill's estimate of what vibrations alone would carry in the same solid fully disordered, at high temperature, and isn't the crystal's.", "An elastically stable crystal can still have unstable vibrations.", "The remaining notes are on the crystal's structure and ground state.", "In our tests on thirteen oxides of pentavalent V, the gap in r²SCAN was from 13% narrower than the measured one to 30% wider, and more often wider."], "structure": {"cell": {"a": 6.379, "b": 8.611, "c": 4.94, "beta": 102.49}, "sites": [["Mg", "4g", 0, 0.315, 0], ["V", "4i", 0.2449, 0, 0.3963], ["O", "2c", 0, 0, 0.5], ["O", "4i", 0.4184, 0, 0.7222], ["O", "8j", 0.2302, 0.165, 0.2063]], "relaxed_in": "r²SCAN", "starting_structure": "a calculated one from the Alexandria database"}, "values": {"bulk_modulus_GPa": 114, "shear_modulus_GPa": 45.1, "young_modulus_GPa": 119, "poisson_ratio": 0.32, "elastically_stable": true, "elastic_constants_GPa": {"C11": 145, "C12": 83.7, "C13": 95.7, "C22": 156, "C23": 96.2, "C33": 200, "C44": 60.7, "C55": 52.1, "C66": 45.2, "C15": 15.6, "C25": 12.9, "C35": -0.5, "C46": 2.1}, "density_g_per_cm3": 3.29, "hydrostatic_bulk_modulus_GPa": 111, "bulk_modulus_bounds_GPa": [111, 117], "shear_modulus_bounds_GPa": [43.5, 46.6], "universal_anisotropy_index": 0.42, "bulk_over_shear_modulus": 2.52, "young_moduli_along_x_y_z_GPa": [83.9, 94.3, 119], "linear_compressibilities_along_x_y_z_per_TPa": [4.25, 3.53, 1.26], "longitudinal_sound_speed_km_per_s": 7.27, "transverse_sound_speed_km_per_s": 3.7, "mean_sound_speed_km_per_s": 4.15, "debye_temperature_K": 539, "minimum_lattice_thermal_conductivity_W_per_m_K": 1.6}, "measured": ["Measured on Mg2V2O7 (phase not stated): density 3.1 g/cm³ (298 K).", "Measured on Mg2V2O7 (triclinic, P-1): density 3.26 g/cm³ (from X-ray cell).", "Measured on Mg2V2O7 (triclinic, P-1): density 3.1 g/cm³ (observed density)."], "ground_state": {"method": "r²SCAN", "program": "dft", "energy_above_hull_meV_per_atom": 14, "magnetic_order": "none"}, "notes_on_the_results": {"notes": ["The remaining notes are on the crystal's structure and ground state.", "The crystal lies 14 meV per atom above another structure of this formula, a measured one (COD 9009746) in space group P2_1/c."]}, "run_times": {"this_property": ["r²SCAN relaxation in a fixed cell for the elastic constants, 9 runs (11 atoms, 144 k-points): from 8 s (2 steps) to 17 s (5 steps) on 16 vCPUs (AMD EPYC), summing to 1.9 min."]}}